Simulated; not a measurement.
{"formula": "C9H9ClN4O", "space_group": "P-1", "property": "orbital make-up of the electronic states", "method": {"name": "r²SCAN+rVV10, with Löwdin's projections of the states", "program": "our DFT code", "known_error": "In our tests on 61 crystals, our DFT code and VASP agreed within 0.05 eV on a centre and 1 point on a share nine times in ten, but another choice of orbitals often changes a share by 10 to 60% of itself, and typically moves a centre by 0.1 eV, or by 0.3 for an early metal's d and 0.7 for a metal's p."}, "notes": ["Our DFT code projects the states on free atoms' orbitals, made orthogonal by Löwdin's method, and our own script averages over energy, so counts and shares are approximate.", "A shell's centre is the mean energy of the middle 80% of its filled states, over all its element's atoms, and its marks are the means around their 10% and 90% points. Its count includes its share of the bonds, so a formally empty shell has one too.", "Energies are from the valence-band top, and states are counted down to −12 eV. A shell may have gaps between its marks, so its centre is a mean and needn't be a level. Weight in a distant band can pull a mark far out, and the centre too.", "The shares of the highest filled and the lowest empty state are means over any states that are degenerate with them. Those within 0.3 eV can differ, since a flatter band nearby can outweigh that state.", "The rest of the states lies in shells that aren't named, such as most elements' outer s, or in no orbital, as between the atoms.", "The remaining notes are on the crystal's structure and ground state.", "In a crystal of molecules, the gap in r²SCAN+rVV10 was typically 35 to 45% narrower than by G₀W₀ in our tests."], "caution": "Some of these results are doubtful; see the notes after them.", "structure": {"cell": {"a": 3.844, "b": 11.478, "c": 11.678, "alpha": 116.84, "beta": 91.25, "gamma": 93.46}, "sites": [["C", "2i", 0.0447, 0.1462, 0.3319], ["C", "2i", 0.0568, 0.0858, 0.4193], ["C", "2i", 0.1204, 0.1717, 0.1546], ["C", "2i", 0.1377, 0.5973, 0.8676], ["C", "2i", 0.1569, 0.6147, 0.757], ["C", "2i", 0.2455, 0.4831, 0.865], ["C", "2i", 0.2849, 0.5185, 0.646], ["C", "2i", 0.3757, 0.3883, 0.7545], ["C", "2i", 0.3978, 0.4053, 0.6446], ["H", "2i", 0.0532, 0.8507, 0.4902], ["H", "2i", 0.0361, 0.6709, 0.9537], ["H", "2i", 0.0883, 1.0103, 0.6246], ["H", "2i", 0.1675, 0.9056, 0.0926], ["H", "2i", 0.2306, 0.4674, 0.9494], ["H", "2i", 0.3257, 0.0708, 0.4382], ["H", "2i", 0.292, 0.5327, 0.5608], ["H", "2i", 0.5027, 0.3325, 0.5584], ["H", "2i", 0.4586, 0.0141, 0.8905], ["O", "2i", 0.2116, 0.1537, 0.0478], ["N", "2i", 0.0481, 0.7283, 0.7541], ["N", "2i", 0.0946, 0.7453, 0.645], ["N", "2i", 0.1747, 0.0919, 0.2126], ["N", "2i", 0.3394, 0.9756, 0.1601], ["Cl", "2i", 0.49, 0.7529, 0.2436]], "relaxed_in": "r²SCAN+rVV10", "starting_structure": "a measured one from the Crystallography Open Database"}, "values": {"filled_shells": {"C 2p": {"electrons_per_atom": 2.7, "centre_eV": -5.27, "lower_mark_eV": -9.7, "upper_mark_eV": -1.2}, "H 1s": {"electrons_per_atom": 0.6, "centre_eV": -6.05, "lower_mark_eV": -9.9, "upper_mark_eV": -3.5}, "O 2p": {"electrons_per_atom": 4.7, "centre_eV": -3.72, "lower_mark_eV": -7.0, "upper_mark_eV": -0.9}, "N 2p": {"electrons_per_atom": 3.4, "centre_eV": -5.45, "lower_mark_eV": -10.4, "upper_mark_eV": -1.1}, "Cl 3p": {"electrons_per_atom": 5.1, "centre_eV": -3.28, "lower_mark_eV": -6.6, "upper_mark_eV": -1.6}}, "shares_within_0.3_eV_of_the_valence_band_top_percent": {"C 2p": 51, "N 2p": 24, "O 2p": 13, "Cl 3p": 8, "H 1s": 1, "the rest": 1}, "shares_within_0.3_eV_of_the_conduction_band_bottom_percent": {"C 2p": 80, "N 2p": 6, "O 2p": 4, "H 1s": 2, "Cl 3p": 2, "the rest": 7}, "shares_of_the_highest_filled_state_percent": {"C 2p": 49, "N 2p": 25, "O 2p": 15, "Cl 3p": 9, "H 1s": 1, "the rest": 1}, "shares_of_the_lowest_empty_state_percent": {"C 2p": 82, "N 2p": 5, "H 1s": 3, "O 2p": 1, "the rest": 8}}, "ground_state": {"method": "r²SCAN+rVV10", "program": "our DFT code", "energy_above_hull_meV_per_atom": 288, "magnetic_order": "none"}, "notes_on_the_results": {"notes": ["What a shell has below the lowest energy that is counted, as in the 2s bands of N, O and F, is left out, so its count can be short. That limit may run through a band here, so the marks and centres of N 2p may depend on it.", "The remaining notes are on the crystal's structure and ground state.", "Its volume ends 8% smaller than in the measured structure from which it began. The calculation leaves out thermal and zero-point expansion."]}, "run_times": {"this_property": ["Our DFT code, r²SCAN+rVV10 single point with density of states (48 atoms, 63 k-points, 540-point k-mesh for the density of states): 2.0 min on 16 vCPUs (AMD EPYC)."]}}